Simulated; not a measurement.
{"formula": "Tb3Tl5", "space_group": "Cmcm", "property": "surface energy and work function", "of": {"face": "(1 1 0)", "termination": "half a plane of Tl, with Tl at 0.43 Å beneath it as cut"}, "method": {"name": "r²SCAN on a slab", "program": "our DFT code", "known_error": "In our r²SCAN tests, work functions were 0.2 eV too low on average and up to 0.7 (37 faces of 16 crystals), and five elements' mean surface energies within 21% of measurement; compounds' are untested."}, "notes": ["The surface stress is rough: in our test on one face of a metal, it went from 0.8 to 1.9 N/m with the mesh and the thickness.", "The cut leaves half of one plane on each side, and a face that ends in a whole plane can have very different values.", "The cut breaks 23.7 Tb–Tl (3.14 to 3.54 Å) and 3.0 Tl–Tl (3.29 Å) bonds per nm², for the two new faces together.", "The slab is bare and stoichiometric. A learned potential (PET-OMat) chose its cut and starting positions, from which r²SCAN relaxed it. A reconstruction may have been missed, and no other thickness was tried.", "The values leave out spin–orbit coupling.", "The remaining notes are on the crystal's structure and ground state.", "Tb is calculated as trivalent, with its 4f electrons held in the core, so their moment and levels are left out. Its PAW file is pslibrary's, regenerated with an added f projector that was set by agreement with VASP.", "The ground state's values with spin–orbit coupling are our DFT code's without it, plus the changes that VASP finds in r²SCAN, since our DFT code can't add it with our PAW files that hold 4f electrons in the core."], "values": {"surface_energy_J_per_m2": 0.81, "work_function_eV": 3.75, "tensile_surface_stress_averaged_over_directions_N_per_m": 0.7, "outer_atoms_move_out_from_slab_middle_A": {"Tl": 0.23}}, "structure": {"cell": {"a": 10.028, "b": 8.118, "c": 10.469}, "sites": [["Tb", "4c", 0, 0.1184, 0.25], ["Tb", "8e", 0.2954, 0, 0], ["Tl", "4c", 0, 0.505, 0.25], ["Tl", "8f", 0, 0.1956, 0.5389], ["Tl", "8g", 0.22, 0.7928, 0.25]], "relaxed_in": "r²SCAN", "starting_structure": "a calculated one from the Materials Project", "slab": {"atoms": 32, "thickness_A": 12.6, "surface_cell": {"a": 6.45, "b": 10.47, "gamma": 90.0}}}, "ground_state": {"method": "r²SCAN", "program": "our DFT code", "energy_above_hull_meV_per_atom": 0, "magnetic_order_without_4f_moments": "none"}, "notes_on_the_results": {"notes": ["Another cut of this face gives 0.85 J/m²."]}, "run_times": {"this_property": ["The learned potential PET-OMat, first guess at the structure, which DFT may not use (16 atoms): 7 s on 4 vCPUs (AMD EPYC).", "The learned potential PET-OMat, screening and relaxations of candidate slabs, 3 runs (at most 112 atoms): from 32 s (1 face) to 4.1 min (12 faces) on 16 vCPUs, summing to 6.0 min.", "Our DFT code, r²SCAN relaxation in a fixed cell, 5 runs (cell with vacuum, 6 steps): from 30 s (16 atoms, 36 k-points) to 2.2 min (32 atoms, 18 k-points) on 16 vCPUs (Intel Xeon), summing to 7.7 min.", "Our DFT code, r²SCAN single point, 8 runs: from 27 s (16 atoms, 567 k-points) to 2.2 min (32 atoms, 45 k-points, cell with vacuum) on 16 vCPUs, summing to 11 min.", "Together these used 6.6 vCPU-hours.", "These runs were for 5 cuts of its faces together."]}}